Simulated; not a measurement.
{"formula": "MnSe2", "space_group": "Pa-3", "property": "each d shell's own U and V, and the gap and moments with them", "method": {"name": "linear response for U and V, starting from the crystal as relaxed in r²SCAN", "program": "dft", "settings": {"element": "Mn"}, "run_in": "PBEsol+U+V", "as_run": ["The DFT code calculated U and V by linear response in PBEsol, in the ground state's magnetic order and with no atom moved, and repeated that until they were self-consistent."], "by_quantity": ["band gap, spin moment of Mn: PBEsol with its own U and V"], "in_general": "U, the repulsion within a d shell, and V, that with the ligands' p shells, come from their occupations' response to shifted levels, self-consistently in PBEsol, on the ground state's structure and magnetic order. A U belongs to its functional and orbitals, here the 2+ ions'. Gaps missed measured ones by 0.7 eV on average. A 3d oxide's valence top can be falsely O p, as in LiCoO₂. The DFT code calculates the states, their responses and each U and V. Our own scripts take means, gaps and orbitals' shares from its outputs, and the middle of any V that it gives only as a range.", "caveats": ["U and V are calculated, but the orbitals on which they act were chosen here partly for giving gaps nearer to some measured ones, perhaps including this crystal's."]}, "notes": ["The DFT code calculated U and V by linear response in PBEsol, in the ground state's magnetic order and with no atom moved, and repeated that until they were self-consistent."], "values": {"mean_U_by_linear_response_in_eV": 5.88, "mean_V_to_the_ligands_by_linear_response_in_eV": 0.29, "band_gap_by_PBEsol+U+V_in_eV": 0.97, "largest_moment_of_an_atom_by_PBEsol+U+V_in_μB": 4.51, "d_share_of_the_valence-band_top_by_PBEsol+U+V_in_%": 14}, "structure": {"cell": {"a": 6.407}, "sites": [["Mn", "4a", 0, 0, 0], ["Se", "8c", 0.3924, 0.3924, 0.3924]], "relaxed_in": "r²SCAN", "starting_structure": "a measured one from the Crystallography Open Database"}, "notes_on_the_results": {"notes": ["U: Mn 5.88 eV. V: Mn–Se 0.31 eV at 2.68 Å and 0.27 eV at 2.71 Å, with 0.29 eV at lengths between.", "Raising the d levels of one Mn atom drives electrons out of its shell at 0.0734 per eV with the potential held, and at 0.0516 once the other electrons have responded. U is roughly the difference of those two rates' reciprocals.", "Occupations of the natural d orbitals, out of 1: Mn, 5.19 electrons, majority 0.99 × 5 and minority 0.10 × 2, 0.01 × 3.", "Band gap: U and V give 0.97 eV, the same U alone gives 0.97 eV, and plain PBEsol gives 0.17 eV.", "Moments within atomic spheres, with U and V, with the same U alone and with neither, in turn: Mn 4.51, 4.52 and 4.09 μB.", "Within 0.3 eV of the k-mesh's band edges, the valence band is 84% Se p and 14% Mn d, and the conduction band 75% Se p, 8% Mn d and 17% other orbitals. Here d is counted on the 2+ ions' orbitals, and the other orbitals are all the rest, such as s bands and the other cations' empty shells."]}, "run_times": {"this_calculation": ["PBEsol+U+V self-consistent Hubbard parameters by DFPT with ground states and bands (24 atoms, 4 k-points, 2-point q-mesh, spin-polarised): 13 min on 60 vCPUs (Intel Xeon)."]}}